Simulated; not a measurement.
{"formula": "NbPd9Au2", "space_group": "P4/mmm", "property": "orbital make-up of the electronic states", "method": {"name": "r²SCAN, with Löwdin's projections of the states", "program": "our DFT code", "known_error": "In our tests on 61 crystals, our DFT code and VASP agreed within 0.05 eV on a centre and 1 point on a share nine times in ten, but another choice of orbitals often changes a share by 10 to 60% of itself, and typically moves a centre by 0.1 eV, or by 0.3 for an early metal's d and 0.7 for a metal's p."}, "notes": ["Our DFT code projects the states on free atoms' orbitals, made orthogonal by Löwdin's method, and our own script averages over energy, so counts and shares are approximate.", "A shell's centre is the mean energy of the middle 80% of its filled states, over all its element's atoms, and its marks are the means around their 10% and 90% points. Its count includes its share of the bonds, so a formally empty shell has one too.", "Energies are from the Fermi level, and states are counted down to −12 eV, or −17 for Nb 4d. A shell may have gaps between its marks, so its centre is a mean and needn't be a level. Weight in a distant band can pull a mark far out, and the centre too.", "Densities of states are of both spins, and are converged to about 5%, except beside narrow peaks and in dips. Those at the Fermi level are averaged over about 0.1 eV, so beside a steep edge they take in its tail.", "The rest of the states lies in shells that aren't named, such as most elements' outer s, or in no orbital, as between the atoms. Most metals' empty p shells aren't projected on, so their neighbours' counts and shares take in part of that weight.", "These states are calculated without spin–orbit coupling, which would split Au 5d."], "values": {"filled_shells": {"Nb 4d": {"electrons_per_atom": 3.9, "centre_eV": -3.4, "lower_mark_eV": -5.5, "upper_mark_eV": -0.9}, "Pd 4d": {"electrons_per_atom": 9.3, "centre_eV": -2.68, "lower_mark_eV": -5.0, "upper_mark_eV": -0.7}, "Au 5d": {"electrons_per_atom": 9.7, "centre_eV": -4.07, "lower_mark_eV": -5.4, "upper_mark_eV": -1.4}}, "states_at_the_fermi_level_per_eV_per_atom": 0.77, "mean_states_per_eV_per_atom_in_ranges_from_the_fermi_level": {"−1.5 to 0 eV": 1.4, "−0.3 to 0 eV": 1.0, "0 to 0.3 eV": 0.54, "0 to 1.5 eV": 0.51}, "shares_at_the_fermi_level_percent": {"Pd 4d": 70, "Nb 4d": 10, "Au 5d": 6, "the rest": 14}, "states_at_the_fermi_level_per_eV_per_atom_of_its_element": {"Nb 4d": 0.92, "Pd 4d": 0.72, "Au 5d": 0.27}}, "structure": {"cell": {"a": 3.954, "c": 11.88}, "sites": [["Nb", "1a", 0, 0, 0], ["Pd", "1c", 0.5, 0.5, 0], ["Pd", "2e", 0, 0.5, 0.5], ["Pd", "2h", 0.5, 0.5, 0.3282], ["Pd", "4i", 0, 0.5, 0.1588], ["Au", "2g", 0, 0, 0.3336]], "relaxed_in": "r²SCAN", "starting_structure": "a calculated one from the Alexandria database"}, "ground_state": {"method": "r²SCAN", "program": "our DFT code", "energy_above_hull_meV_per_atom": 27, "magnetic_order": "none"}, "notes_on_the_results": {"notes": ["Within 1.5 eV of the Fermi level the density of states, per eV and atom and averaged over about 0.1 eV, is highest (1.84) at the lower end of that range. Within 1.5 eV of the Fermi level it is lowest (0.35) at +0.65 eV."]}, "run_times": {"this_property": ["Our DFT code, r²SCAN single point with density of states (12 atoms, 243 k-points, 1,734-point k-mesh for the density of states): 35 s on 16 vCPUs (Intel Xeon)."]}}